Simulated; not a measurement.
{"formula": "Sr2ZnSnO5", "space_group": "Cmc2_1", "property": "phonon spectrum", "method": {"name": "harmonic phonons by finite displacements in r²SCAN", "program": "Our DFT code for the forces and phonopy 4.13 for the interpolation, with our own scripts for the force constants and sums", "known_error": "In our tests of r²SCAN, 11 of 136 crystals with a measured structure had an imaginary mode, and in 7 crystals whose lowest mode was at 20i to 73i cm⁻¹, VASP's lay within 9 cm⁻¹ of it."}, "notes": ["The force constants are from frozen waves at 6 distinct wavevectors, on a superlattice that is at least 6 Å across.", "The LO–TO splitting is from Born charges and ε∞ found by perturbation theory in our DFT code with r²SCAN.", "The optical frequencies at Γ are without the shift of the longitudinal modes.", "The zone's boundary is listed only where a wave doubles the cell.", "The dispersion's lines are in the reciprocal axes of the conventional cell, and run from Γ up to the wave that doubles the primitive cell. A point with * is interpolated, which is least sure for the lowest branches, and can make a real mode imaginary. At ζ = 0 the longitudinal modes have their shift for that direction. On a superlattice under 10 Å across, a low mode with * can be off by half or more, as one was in our test of HfVGe.", "A negative frequency is an imaginary one.", "Wavevectors q are in the reciprocal axes of the conventional cell. After ≡ comes the shortest equivalent one.", "The values leave out spin–orbit coupling.", "The remaining notes are on the crystal's structure and ground state.", "The gap of an oxide of Zn, Cd, In or tetravalent Sn in r²SCAN is often half the real one."], "caution": "Some of these results are doubtful; see the notes after them.", "structure": {"cell": {"a": 3.305, "b": 14.142, "c": 10.568}, "sites": [["Sr", "4a", 0, 0.1007, 0], ["Sr", "4a", 0, 0.1309, 0.3769], ["Zn", "4a", 0, 0.4608, 0.2296], ["Sn", "4a", 0, 0.2143, 0.6637], ["O", "4a", 0, 0.067, 0.6385], ["O", "4a", 0, 0.28, 0.033], ["O", "4a", 0, 0.3055, 0.2901], ["O", "4a", 0, 0.357, 0.6814], ["O", "4a", 0, 0.4971, 0.8982]], "relaxed_in": "r²SCAN", "starting_structure": "a calculated one from the Alexandria database"}, "values": {"has_imaginary_modes": null, "highest_frequency_cm-1": 611, "optical_frequencies_at_gamma_cm-1": [47, 62, 83, 86, 93, 96, 97, 104, 116, 117, 122, 141, 144, 146, 146, 162, 175, 178, 178, 215, 229, 263, 263, 266, 277, 305, 317, 323, 324, 329, 341, 355, 364, 366, 373, 379, 395, 402, 424, 456, 470, 477, 500, 501, 504, 505, 521, 554, 560, 568, 598], "highest_longitudinal_frequency_at_gamma_cm-1": 606, "frequencies_at_zone_boundary_cm-1": {"q = (1, 0, 0) ≡ (0, 1, 0)": [-6, 12, 66, 67, 71, 76, 79, 82, 98, 108, 112, 114, 114, 118, 141, 142, 144, 146, 168, 180, 190, 193, 207, 230, 258, 263, 267, 268, 306, 319, 322, 328, 344, 355, 360, 367, 376, 382, 385, 403, 408, 413, 451, 463, 502, 504, 505, 516, 539, 542, 548, 556, 601, 611], "q = (1, 0, 1/2) ≡ (0, 1, 1/2)": [40, 40, 57, 57, 70, 70, 77, 77, 88, 88, 113, 113, 130, 130, 145, 145, 151, 151, 164, 164, 194, 194, 217, 217, 263, 263, 264, 264, 315, 315, 322, 322, 349, 349, 362, 362, 378, 378, 396, 396, 411, 411, 458, 458, 504, 504, 508, 508, 543, 543, 548, 548, 607, 607], "q = (0, 0, 1/2)": [40, 40, 44, 44, 60, 60, 83, 83, 91, 91, 117, 117, 123, 123, 142, 142, 145, 145, 167, 167, 192, 192, 224, 224, 264, 264, 274, 274, 313, 313, 324, 324, 334, 334, 362, 362, 364, 364, 408, 408, 427, 427, 473, 473, 500, 500, 504, 504, 516, 516, 560, 560, 597, 597], "q = (1/2, 1/2, 0)": [60, 70, 87, 97, 107, 108, 128, 134, 134, 134, 139, 155, 156, 161, 169, 173, 188, 189, 206, 213, 219, 226, 254, 256, 280, 284, 291, 294, 329, 332, 339, 343, 353, 363, 375, 377, 385, 388, 388, 395, 407, 443, 451, 459, 475, 477, 488, 491, 534, 536, 547, 550, 586, 590], "q = (1/2, 1/2, 1/2)": [66, 66, 93, 93, 108, 108, 130, 130, 136, 136, 146, 146, 157, 157, 173, 173, 188, 188, 210, 210, 222, 222, 255, 255, 282, 282, 293, 293, 330, 330, 340, 340, 361, 361, 374, 374, 384, 384, 397, 397, 418, 418, 458, 458, 480, 480, 488, 488, 535, 535, 548, 548, 588, 588]}, "dispersion_cm-1": {"(ζ, 0, 0)": {"ζ = 0": [0, 0, 0, 47, 62, 83, 86, 93, 97, 97, 104, 116, 117, 122, 141, 145, 146, 147, 162, 175, 178, 178, 215, 229, 263, 266, 277, 289, 305, 323, 324, 326, 337, 341, 364, 366, 373, 379, 395, 402, 424, 456, 470, 477, 481, 500, 501, 504, 521, 554, 560, 568, 574, 598], "ζ = 1/2*": [60, 71, 86, 97, 108, 109, 126, 131, 134, 135, 142, 150, 160, 162, 168, 175, 186, 188, 207, 213, 219, 226, 255, 255, 280, 285, 291, 294, 329, 331, 341, 345, 349, 369, 373, 375, 384, 387, 388, 396, 407, 443, 452, 459, 476, 477, 489, 489, 534, 536, 547, 551, 586, 590], "ζ = 1": [-6, 12, 66, 67, 71, 76, 79, 82, 98, 108, 112, 114, 114, 118, 141, 142, 144, 146, 168, 180, 190, 193, 207, 230, 258, 263, 267, 268, 306, 319, 322, 328, 344, 355, 360, 367, 376, 382, 385, 403, 408, 413, 451, 463, 502, 504, 505, 516, 539, 542, 548, 556, 601, 611]}, "(0, ζ, 0)": {"ζ = 0": [0, 0, 0, 47, 62, 83, 86, 94, 96, 104, 108, 116, 117, 127, 141, 144, 146, 149, 167, 175, 178, 193, 215, 231, 263, 263, 266, 277, 305, 317, 323, 324, 329, 355, 358, 366, 373, 379, 393, 402, 423, 438, 456, 470, 499, 500, 504, 505, 520, 546, 554, 568, 588, 606], "ζ = 1/2*": [22, 36, 39, 58, 64, 69, 82, 88, 89, 101, 115, 115, 116, 132, 141, 144, 146, 154, 166, 172, 184, 190, 213, 230, 263, 263, 266, 271, 305, 318, 323, 329, 333, 355, 357, 366, 373, 381, 391, 402, 414, 431, 452, 462, 500, 504, 505, 514, 527, 545, 552, 561, 596, 608], "ζ = 1": [-6, 12, 66, 67, 71, 76, 79, 82, 98, 108, 112, 114, 114, 118, 141, 142, 144, 146, 168, 180, 190, 193, 207, 230, 258, 263, 267, 268, 306, 319, 322, 328, 344, 355, 360, 367, 376, 382, 385, 403, 408, 413, 451, 463, 502, 504, 505, 516, 539, 542, 548, 556, 601, 611]}, "(0, 0, ζ)": {"ζ = 0": [0, 0, 0, 52, 62, 83, 88, 93, 96, 97, 105, 116, 117, 122, 144, 146, 147, 149, 162, 176, 178, 196, 219, 229, 263, 266, 271, 277, 305, 317, 324, 329, 329, 341, 355, 364, 366, 379, 395, 396, 424, 448, 463, 477, 500, 501, 504, 505, 511, 521, 560, 560, 595, 598], "ζ = 1/4*": [21, 25, 29, 55, 59, 76, 76, 86, 95, 107, 113, 115, 116, 117, 145, 145, 146, 149, 160, 173, 184, 196, 220, 228, 263, 265, 272, 276, 307, 316, 324, 327, 330, 339, 357, 362, 365, 372, 402, 402, 423, 440, 468, 476, 500, 501, 504, 505, 513, 519, 560, 560, 596, 597], "ζ = 1/2": [40, 40, 44, 44, 60, 60, 83, 83, 91, 91, 117, 117, 123, 123, 142, 142, 145, 145, 167, 167, 192, 192, 224, 224, 264, 264, 274, 274, 313, 313, 324, 324, 334, 334, 362, 362, 364, 364, 408, 408, 427, 427, 473, 473, 500, 500, 504, 504, 516, 516, 560, 560, 597, 597]}}, "density_of_states": {"bin_width_cm-1": 40, "percent_of_modes": [1, 6, 9, 12, 10, 6, 4, 5, 9, 10, 5, 5, 6, 7, 3, 0], "percent_imaginary": "<0.1"}, "mean_frequency_cm-1": null, "zero_point_energy_meV_per_atom": null, "vibrational_entropy_J_per_K_mol_atoms": null, "isochoric_heat_capacity_J_per_K_mol_atoms": null}, "ground_state": {"method": "r²SCAN", "program": "our DFT code", "energy_above_hull_meV_per_atom": 67, "magnetic_order": "none"}, "notes_on_the_results": {"notes": ["It isn't settled whether any mode is imaginary. The lowest calculated mode is 6i cm⁻¹ at the zone-boundary point q = (1, 0, 0) ≡ (0, 1, 0). That mode's stiffness is within the calculation's noise of zero. It has 46% of its kinetic energy on Zn, 35% on Sr and 12% on Sn. Zn moves furthest.", "The sums over the modes don't count as values, since they need every mode to be real, which is in doubt. With every imaginary mode taken as a real one of the same size, the sums over the zone give a mean frequency of 294 cm⁻¹, a zero-point energy of 54.7 meV per atom, and at 298 K an entropy of 23.4 and a heat capacity of 20.6 J/(K·mol of atoms). The lowest gap in the spectrum runs from 568 to 574 cm⁻¹."]}, "run_times": {"this_property": ["Our DFT code, r²SCAN single point, 145 runs: from 10 s (18 atoms, 128 k-points) to 56 s (36 atoms, 64 k-points) on 16 vCPUs, summing to 64 min.", "Our DFT code, r²SCAN DFPT permittivity and Born charges with their ground state (18 atoms, 80 k-points, further k-points of its own for the field's response): 30 s on 16 vCPUs (AMD EPYC).", "phonopy, phonon spectrum and thermal properties from given force constants (18 atoms): 10 s on 4 vCPUs (Intel Xeon).", "phonopy, phonon density of states from given force constants (18 atoms): 4 s on 4 vCPUs (Intel Xeon).", "phonopy, phonon dispersion from given force constants (18 atoms): 1 s on 4 vCPUs (Intel Xeon).", "Together these used 17 vCPU-hours."]}}